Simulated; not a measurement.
{"formula": "CaCuSn2", "space_group": "Cmcm", "property": "plasma frequency and Fermi velocity", "method": {"name": "r²SCAN", "program": "The DFT code and BoltzTraP2 26.3.1", "known_error": "In our tests on 28 metals, its plasma frequencies missed the measured ones by 13% in the median and were mostly too high, most of all in the magnets Fe and FeSn, at 1.7 and 2.6 times the measured."}, "notes": ["BoltzTraP2 interpolated the bands from 509 irreducible k-points. The sums over the Fermi surface are at 300 K, without spin–orbit coupling. The plasma frequency is Drude's, unscreened. All electrons are taken to have one mean free path λ, which isn't calculated. Correlations that make electrons heavier are left out."], "caution": "The crystal's structure or ground state is in some doubt; see the notes after the results.", "structure": {"cell": {"a": 4.303, "b": 11.79, "c": 7.291}, "sites": [["Ca", "4c", 0, 0.0661, 0.25], ["Cu", "4c", 0, 0.7981, 0.25], ["Sn", "8f", 0, 0.3558, 0.045]], "relaxed_in": "r²SCAN", "starting_structure": "a calculated one from the Alexandria database"}, "values": {"plasma_frequency_eV": 4.71, "rms_fermi_velocity_1e5_m_per_s": 8.05, "resistivity_times_mean_free_path_1e-16_ohm_m2": 18.8, "lowest_plasma_frequency_eV": 4.27, "highest_plasma_frequency_eV": 5.42, "resistivity_times_mean_free_path_along_best_axis_1e-16_ohm_m2": 14.9, "resistivity_times_mean_free_path_along_worst_axis_1e-16_ohm_m2": 22.1}, "ground_state": {"method": "r²SCAN", "program": "dft", "energy_above_hull_meV_per_atom": 78, "magnetic_order": "none"}, "notes_on_the_results": {"notes": ["The plasma frequency is 5.42 eV along c, 4.34 along b and 4.27 along a, with a root mean square of 4.71. On their own k-mesh, these sums have 0.30 states per eV and atom at the Fermi level.", "The resistivity times λ is 14.9 × 10⁻¹⁶ Ω m² along c, 21.4 along a and 22.1 along b, with a harmonic mean of 18.8.", "The remaining notes are on the crystal's structure and ground state.", "Another structure of this formula, one built by analogy with a form of SrCuSn₂, in space group Cmcm too but with its atoms arranged differently, lies 59 meV per atom below the crystal."]}, "run_times": {"this_property": ["r²SCAN single point with band energies (8 atoms, 240 k-points, bands at 83 k-points): 25 s on 4 vCPUs (Intel Xeon).", "r²SCAN single point with band energies, 4 runs (8 atoms, 240 k-points): from 14 s (bands at 204 k-points) to 21 s (bands at 320 k-points) on 16 vCPUs (Intel Xeon), summing to 71 s.", "BoltzTraP2, band interpolation and Boltzmann transport, 3 runs (8 atoms, 7 bands): from 6 s (83 irreducible k-points) to 9 s (509 irreducible k-points) on 4 vCPUs (AMD EPYC), summing to 22 s.", "Together these used 22 vCPU-minutes."]}}